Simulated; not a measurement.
{"formula": "LiGeSbSe3", "space_group": "P3m1", "property": "orbital make-up of the electronic states", "method": {"name": "r²SCAN, with Löwdin's projections of the states", "program": "our DFT code", "known_error": "In our tests on 61 crystals, our DFT code and VASP agreed within 0.05 eV on a centre and 1 point on a share nine times in ten, but another choice of orbitals often changes a share by 10 to 60% of itself, and typically moves a centre by 0.1 eV, or by 0.3 for an early metal's d and 0.7 for a metal's p."}, "notes": ["Our DFT code projects the states on free atoms' orbitals, made orthogonal by Löwdin's method, and our own script averages over energy, so counts and shares are approximate.", "A shell's centre is the mean energy of the middle 80% of its filled states, over all its element's atoms, and its marks are the means around their 10% and 90% points. Its count includes its share of the bonds, so a formally empty shell has one too.", "Energies are from the valence-band top, and states are counted down to −17 eV. A shell may have gaps between its marks, so its centre is a mean and needn't be a level. Weight in a distant band can pull a mark far out, and the centre too.", "The shares of the highest filled and the lowest empty state are means over any states that are degenerate with them. Those within 0.3 eV can differ, since a flatter band nearby can outweigh that state.", "The rest of the states lies in shells that aren't named, such as most elements' outer s, or in no orbital, as between the atoms. Most metals' empty p shells aren't projected on, so their neighbours' counts and shares take in part of that weight.", "These states are calculated without spin–orbit coupling, which would split Sb 5p and Se 4p.", "The remaining notes are on the crystal's structure and ground state.", "With spin–orbit coupling a gap in r²SCAN is usually too narrow, so it needn't be nearer the real one than the gap without."], "caution": "The crystal's structure or ground state is in some doubt; see the notes after the results.", "values": {"filled_shells": {"Ge 4s": {"electrons_per_atom": 1.9, "centre_eV": -6.98, "lower_mark_eV": -10.4, "upper_mark_eV": -0.9}, "Ge 4p": {"electrons_per_atom": 1.9, "centre_eV": null, "lower_mark_eV": null, "upper_mark_eV": -1.7}, "Sb 5s": {"electrons_per_atom": 1.9, "centre_eV": -8.46, "lower_mark_eV": -12.4, "upper_mark_eV": -1.0}, "Sb 5p": {"electrons_per_atom": 2.4, "centre_eV": null, "lower_mark_eV": null, "upper_mark_eV": -2.3}, "Se 4p": {"electrons_per_atom": 4.6, "centre_eV": -2.91, "lower_mark_eV": -6.1, "upper_mark_eV": -0.9}}, "shares_within_0.3_eV_of_the_valence_band_top_percent": {"Se 4p": 70, "Ge 4s": 12, "Sb 5s": 9, "Ge 4p": 3, "Sb 5p": 2, "the rest": 4}, "shares_within_0.3_eV_of_the_conduction_band_bottom_percent": {"Sb 5p": 42, "Ge 4p": 20, "Se 4p": 15, "Ge 4s": 1, "Sb 5s": 1, "the rest": 20}, "shares_of_the_highest_filled_state_percent": {"Se 4p": 64, "Ge 4s": 15, "Sb 5s": 10, "Ge 4p": 5, "Sb 5p": 1, "the rest": 6}, "shares_of_the_lowest_empty_state_percent": {"Sb 5p": 49, "Ge 4p": 14, "Se 4p": 11, "Sb 5s": 1, "the rest": 25}}, "structure": {"cell": {"a": 4.007, "c": 10.026}, "sites": [["Li", "1a", 0, 0, 0], ["Ge", "1b", "1/3", "2/3", 0.3118], ["Sb", "1c", "2/3", "1/3", 0.6759], ["Se", "1a", 0, 0, 0.5093], ["Se", "1b", "1/3", "2/3", 0.8499], ["Se", "1c", "2/3", "1/3", 0.1741]], "relaxed_in": "r²SCAN", "starting_structure": "a calculated one, made by putting other elements into a structure from the Materials Project or the Crystallography Open Database and relaxing it with the learned potential PET-OMat"}, "ground_state": {"method": "r²SCAN", "program": "our DFT code", "energy_above_hull_meV_per_atom": 64, "magnetic_order": "none"}, "notes_on_the_results": {"notes": ["Part of Ge 4p lies far down, among the s bands, which pull its lower mark down to −12.4 eV, and can pull its centre too, which comes out at −4.29 eV, so neither is given as a value.", "Part of Sb 5p lies far down, among the s bands, which pull its lower mark down to −11.4 eV, and can pull its centre too, which comes out at −4.57 eV, so neither is given as a value.", "The remaining notes are on the crystal's structure and ground state.", "Without spin–orbit coupling, a narrow gap in r²SCAN of a compound of Sb, Te, Hg or Tl can be too wide as well as too narrow."]}, "run_times": {"this_property": ["Our DFT code, r²SCAN single point with density of states (6 atoms, 243 k-points, 1,536-point k-mesh for the density of states): 18 s on 16 vCPUs (Intel Xeon)."]}}